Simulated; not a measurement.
{"formula": "Ca2Pd2Si", "space_group": "Fdd2", "property": "band gap", "method": {"name": "HSE06, without phonons or spin–orbit coupling", "program": "dft", "known_error": "In our tests HSE06 closed several narrow gaps, of up to 0.3 eV, and an optical one of 0.75 eV. A zero can also be false where the real crystal has a lower symmetry."}, "values": {"band_gap_eV": 0.0}, "structure": {"cell": {"a": 9.905, "b": 15.155, "c": 5.597}, "sites": [["Ca", "16b", 0.0839, 0.2033, 0], ["Pd", "16b", 0.0925, 0.1276, 0.4958], ["Si", "8a", 0, 0, 0.2769]], "relaxed_in": "r²SCAN", "starting_structure": "a calculated one, made by putting other elements into a structure from the Materials Project or the Crystallography Open Database and relaxing it with the learned potential PET-OMat"}, "ground_state": {"method": "r²SCAN", "program": "dft", "energy_above_hull_meV_per_atom": 0, "band_gap_eV": 0.0, "magnetic_order": "none"}, "notes_on_the_results": {"notes": ["The valence and conduction bands overlap, by at least 0.26 eV."]}, "run_times": {"this_property": ["HSE06 single point with band energies (10 atoms, 75 k-points, bands at 16 k-points): 3.5 min on 16 vCPUs (AMD EPYC)."]}}